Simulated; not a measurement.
{"formula": "Mn8Co2C", "space_group": "Pmmm", "property": "altermagnetism and spin splitting", "method": {"name": "r²SCAN", "program": "dft", "known_error": "Its classing of a given order agreed with a second analysis for all 137 antiferromagnets in our tests, so it is as sure as the calculated order and structure."}, "notes": ["These values belong to the calculated collinear order, which may well not be the real one, and another order would have others.", "The remaining notes are on the crystal's structure and ground state.", "r²SCAN puts the magnetic metals Cr, Fe and Co too low in energy beside many of their compounds, so one that has been made can seem unstable, most of all where that element is among its competing phases.", "r²SCAN can give a metal moments that are too large, or that the real one lacks, and can choose the wrong order.", "r²SCAN's large moments on Mn made several metals' volumes over 5% too large in our tests."], "values": {"is_altermagnet": false, "largest_spin_moment_within_a_sphere_μB": 3.58, "best_other_order_less_best_altermagnet_meV_per_magnetic_atom": -132}, "structure": {"cell": {"a": 3.072, "b": 4.082, "c": 10.707}, "sites": [["Mn", "1a", 0, 0, 0], ["Mn", "1f", 0.5, 0.5, 0], ["Mn", "2q", 0, 0, 0.3777], ["Mn", "2r", 0, 0.5, 0.1914], ["Mn", "2t", 0.5, 0.5, 0.3818], ["Co", "2s", 0.5, 0, 0.1897], ["C", "1d", 0.5, 0, 0.5]], "relaxed_in": "r²SCAN", "starting_structure": "a calculated one from the Alexandria database"}, "ground_state": {"method": "r²SCAN", "program": "dft", "energy_above_hull_meV_per_atom": 158, "magnetic_order": "antiferromagnetic"}, "notes_on_the_results": {"notes": ["In the calculated order, spins are opposed in all of the Mn5–Mn5 pairs at 2.53 Å and in none of the Co–Mn3 pairs at 2.53 Å. An element's sites are numbered as they come in the structure. The real crystal's pattern can be another.", "It isn't an altermagnet, since a translation takes one spin's atoms to the other's, which makes the two spins' bands the same at every k-point. Of the orders that were searched, the best altermagnet lies 132 meV per Mn or Co atom higher. That compares the best order of each sort on the structure and k-points of the search's rougher runs, and so leaves out what each gains by relaxing.", "The remaining notes are on the crystal's structure and ground state.", "The crystal's relaxation began in space group P4/mmm with 11 atoms in the primitive cell, and didn't keep that symmetry."]}}